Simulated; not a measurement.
{"property": "adsorption energy beyond DFT", "adsorbate": "EtOH", "adsorbate_name": "ethanol", "adsorbate_formula": "C2H6O", "surface": "bare anatase TiO₂(101)", "series": ["Adsorption of water and the alcohols, ROH, on bare anatase TiO₂(101), changing the group R", "Adsorption of ethyl compounds, EtX, on bare anatase TiO₂(101), changing the head group X", "Adsorption of EtOH on bare oxides, changing the oxide", "Adsorption of EtOH on bare TiO₂ and SrTiO₃, changing the form and face"], "definition": "The energy of the slab with one adsorbate, less those of the relaxed clean slab and the free adsorbate, so that a negative one means binding. It has no zero-point, thermal or spin–orbit term.", "slab": "The slab was cut from the bulk crystal, with 4 corrugated layers, of which the lowest is held. Its back is bare and relaxed. Its cell has 96 O and 48 Ti, and one adsorbate on one side, which is 0.86 per nm².", "structures": "A value beyond DFT is from single points on r²SCAN+rVV10's lattice and structures, and not at its own minimum. The structure with the adsorbate is the lowest found in which it stays whole, from poses that learned potentials proposed. Its O is bonded to 1 Ti of the surface.", "methods": {"RPA": "Exact exchange and the RPA's correlation on PBEsol's orbitals, with PAW, cutoffs of 570 eV for the orbitals and 200 eV for the response, and the DFT code's own corrections for that cutoff and for the mesh. It takes the whole slab, without spin, in a cell 28 Å high, with the Γ point, and the free adsorbate in a box. rSE adds renormalised single excitations.", "the functionals": "Plane-wave PAW DFT, with a dipole correction and Gaussian smearing of 0.01 eV, extrapolated to none. r²SCAN+rVV10 relaxed the slabs at a cutoff of 570 eV with the Γ point. rev-vdW-DF2, RPBE-D3, HSE06-D3 and ωB97M-V are self-consistent single points on those structures, at 510 eV (570 for ωB97M-V). D3 is the dftd3 library's, with zero damping for RPBE and Becke–Johnson damping for HSE06. The free adsorbate is in a box, at Γ, relaxed from a conformer that the learned potential OrbMol chose. The DFT code's cutoffs are the middle of a smooth edge, and its single points have its search for lower electronic states. The slab's runs have no spin, and that with the adsorbate was tested for a magnetic state."}, "known_errors": {"beyond DFT": "Against 13 measured energies of small molecules on bare TiO₂, RPA+rSE erred by 0.23 eV (29%) on average, nearly all by binding too strongly, which missed our marks; RPA erred by 0.06 eV (8%) on average, which met our marks; r²SCAN+rVV10 erred by 0.14 eV (18%) in the same cases. rSE can overshoot in bonds to a metal with an empty d shell. In 76 adsorptions on covalent faces, mostly weak ones (with a median of 0.4 eV), correcting a cluster to CCSD(T) moved RPA+rSE by 0.03 eV (6%) on average, and the RPA alone lay 0.09 eV (17%) from the result. In tests of convergence alone, a finer mesh or a higher response cutoff moved the RPA by 0.01 eV (1%) on average.", "the functionals": "Against 25 measured energies of small molecules on bare MgO, TiO₂ and ZnO, r²SCAN+rVV10 passed our check. It missed them by 0.12 eV on average (20% of their mean), always binding too strongly, and changes between like cases by 0.08 eV (23%). The other methods' errors in the energies were 9% in rev-vdW-DF2, 17% in RPBE-D3, 24% in HSE06-D3 and 19% in ωB97M-V. In 76 adsorptions of molecules on silicon and, less often, its oxide and nitride, mostly weak ones, the mean differences from our values corrected to CCSD(T) were 8% (0.05 eV) for r²SCAN+rVV10, 10% for rev-vdW-DF2, 12% for ωB97M-V, 15% for RPBE-D3 and 17% for HSE06-D3. In 70 random cases, two searches that were at least as thorough as this one differed by over 0.05 eV in five (by up to 1.2 eV, or about 50%), and in a sixth only one of them found a minimum with the molecule whole. So a lower structure is missed in a few per cent or more. In 25 cases, 1.3 to 2 times the area moved the energy by 0.02 eV on average (1%), and 0.19 at most. In 27 cases on nine crystalline faces, a slab half as thick again moved it by 0.01 eV on average (1%) and 0.08 at most, but on rutile TiO₂(110) the thickness moved it by up to 0.3 eV (12%)."}, "adsorption_energy_eV": {"RPA+rSE": -1.4, "RPA": -1.06, "r²SCAN+rVV10": -1.23, "rev-vdW-DF2": -1.06, "RPBE-D3": -1.02, "HSE06-D3": -1.18, "ωB97M-V": -1.23}, "agreement": "All the methods agree on the sign.", "parts_of_RPA+rSE_eV": {"without_correlation": -0.37, "RPA_correlation": -0.69, "single_excitations": -0.34}, "structure": {"about": "In Å, from the slab's nearest atom, with z along the outward normal.", "cell_ang": [[11.325, 0.0, 0.0], [0.0, 10.247, 0.0], [0.0, 0.0, 34.0]], "adsorbate": ["C -1.39 0.21 3.35", "C -0.95 -1.17 2.93", "O 0.11 -1.05 1.94", "H -1.81 0.77 2.52", "H -0.55 0.78 3.75", "H -2.15 0.13 4.13", "H -0.54 -1.73 3.77", "H -1.77 -1.74 2.49", "H 0.51 -1.92 1.80"], "nearest_atoms_of_the_slab": ["Ti 0.00 0.00 0.00", "O 1.81 -3.46 0.69", "O -1.86 -3.48 0.69", "O 0.00 -1.92 -0.77", "O -0.01 1.65 0.77", "O 1.91 -0.49 0.02", "O -1.91 -0.49 0.05", "O -3.77 1.61 0.72", "Ti 1.88 -2.31 -0.77", "Ti -1.88 -2.31 -0.75", "Ti -3.79 0.01 -0.17", "O -3.78 -1.94 -0.73"]}, "run_times": ["the RPA on PBEsol's orbitals, in the DFT code, 2 runs (144 to 153 atoms): 79 to 82 s each on one H200.", "the RPA on PBEsol's orbitals, for the free adsorbate, in the DFT code (9 atoms): 27 s on one H100."]}